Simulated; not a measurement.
{"title": "GeH₃* + H* → GeH₂* + H₂(g), at neighbouring atoms of two dimers in one row (Ge–GeH₃ and Ge–H) on otherwise H-covered Ge(001)-2×1", "sort": "elimination from an adsorbed fragment", "process": "epitaxy on Ge from the vapour, or its doping, pretreatment or contamination", "equation": "GeH₃* + H* → GeH₂* + H₂(g)", "surface": "H-covered Ge(001)-2×1: rows of dimers, eight to a cell. Each dangling bond bears H, except at the reacting site. The site is neighbouring atoms of two dimers in one row (Ge and Ge), of which the first bears GeH₃ and the second H. In the equation, * marks a group on the surface.", "series": [{"series": "elimination from an adsorbed fragment, as the crystal changes (reaction: GeH₃* + H* → GeH₂* + H₂(g); face: (001)-2×1; cover of the other sites: H; site: neighbouring atoms of two dimers in one row)", "what_changes": "the crystal", "here": "Ge, at neighbouring atoms of two dimers in one row (Ge–GeH₃ and Ge–H)"}, {"series": "elimination from an adsorbed fragment, as the reaction changes (crystal: Ge; face: (001)-2×1; cover of the other sites: H; site: neighbouring atoms of two dimers in one row)", "what_changes": "the reaction", "here": "GeH₃* + H* → GeH₂* + H₂(g), at neighbouring atoms of two dimers in one row (Ge–GeH₃ and Ge–H)"}, {"series": "elimination from an adsorbed fragment, as the site changes (reaction: GeH₃* + H* → GeH₂* + H₂(g); crystal: Ge; face: (001)-2×1; cover of the other sites: H)", "what_changes": "the site", "here": "at neighbouring atoms of two dimers in one row (Ge–GeH₃ and Ge–H)"}], "method": {"slab": "The slab has 7 atomic layers, and was built at the bulk's r²SCAN+rVV10 lattice constants. Its lowest two layers are held, as is the underside's ending of H. The top's reconstruction and cover were chosen, and weren't tested against others. For this record DFT relaxed all but the 64 held atoms of the slab's 163 (Ge₁₁₃H₅₀), in a periodic cell of 16.00 by 16.00 Å at 90° (2.56 nm²) that is 25 Å high.", "dft": "Plane-wave PAW DFT in our DFT code, with a cutoff of 510 eV (around which the plane waves fade out), the single k-point (0.25, 0.25), Gaussian smearing of 0.02 eV and a dipole correction. Each gas is one molecule in a box, at the same cutoff. Structures were converged on r²SCAN+rVV10's own forces, to 0.03 eV/Å unless a doubt says otherwise, by our optimiser, in which a learned potential only chooses the next point. Each energy is then a single point with a search for lower electronic states, magnetic ones included. The values in HSE06-D3(BJ), rev-vdW-DF2 and RPBE are such single points on r²SCAN+rVV10's structures, and not those methods' own minima or saddles. RPBE has no dispersion term, so can put a state that dispersion binds, as it does a large adsorbed molecule, far too high.", "search": "Paths were searched with the potential PET-MAD (PET-MAD-S 1.6, learned from r²SCAN without spin), with D3(BJ) added. From 6 choices of reacting atoms it relaxed 109 poses with the bonds half made, tried to climb from 6 of them to saddles, and drove the bonds from 10 other starts, and found 11 paths, repeats included. The choices were of these sorts: the group's H leaves with the other site's H; the group's H leaves with the other site's H, and its Ge atom bonds to that site. 3 of the lowest paths were then tried in DFT. The record gives one that runs downhill from the gas if there is one, and otherwise the lowest, preferring those without side reactions. A lower path, or another reaction altogether, may exist.", "clusters": "A value “on a cluster” is the slab's in HSE06-D3(BJ), plus the named method's less HSE06-D3(BJ)'s on H14Ge6, which is cut from each structure around the reacting atoms, with H on its 9 cut bonds. A gas is its own cluster. Those runs are our DFT code's, all-electron and scalar-relativistic, with the functionals in x2c-TZVPPall with added diffuse functions, and with no counterpoise correction. CCSD(T) is on restricted Hartree–Fock orbitals, with a frozen core and frozen natural orbitals, in x2c-TZVPPall, and MP2 adds the step to x2c-QZVPPall with diffuse functions, without extrapolating. Whatever the cluster leaves out, such as most of a molecule's binding by dispersion, stays the hybrid's. As a test of the cut, the change from r²SCAN+rVV10 to HSE06-D3(BJ) in the reaction energy differs by 0.03 eV between cluster and slab, or 4% of that value.", "zero_point_terms": "They are harmonic, from the vibrations of 11 atoms at and around the reacting bonds, with all the others held. Each is for r²SCAN+rVV10's own states, and needn't suit a method whose value is between others.", "warnings": "The optimiser's points go through the program's interface for dynamics, which can warn of a trajectory's energy whenever the search jumps to an unrelated structure. A real change of electronic state at a given structure shows against its single point, and is then listed as a doubt."}, "known_errors": ["This sort of step hasn't been checked against measurements. Where 17 of our saddles' energies from the gas were set against experiments, mostly for small molecules on silicon and metals, r²SCAN+rVV10 was off by 0.38 eV on average (70% of their mean size), and too low in 16. On the same structures the error was 0.30 eV (55%) in rev-vdW-DF2, 0.28 eV (51%) in RPBE.", "In 94 random steps of this kind, a second search with two to four times the tries found a path more than 0.1 eV lower, or one with no barrier, in 6, where barriers averaged 1.0 eV. Six slower ones hadn't ended, and neither search can find a mechanism that wasn't among its routes.", "On our structures, mostly of non-metals, VASP's single points repeated 133 of r²SCAN+rVV10's barriers to 0.008 eV on average (1% of their mean size), and 159 reaction energies to 0.012 eV (1%). A finer k-mesh moved such values by under 0.01 eV on average (under 1%), and by 0.17 eV at most.", "Energies are electronic ones, extrapolated to no smearing, with no zero-point, thermal or entropy terms and no spin–orbit coupling. They hold for this slab and coverage, and the slab's size wasn't varied for this case."], "doubts": ["Some of these results are doubtful; see the notes after them."], "reacting_bonds": {"site_and_mechanism": "the group's H leaves with the other site's H", "bonds_to_form": ["H162–H159"], "bonds_to_break": ["Ge160–H162", "Ge15–H159"]}, "outcome": "No saddle was found. The path rose to a shallow minimum 2.22 eV above its start. So as far as it was followed, the step needs only the rise to the path's end. The rest of the way to the gas wasn't calculated.", "values": [{"quantity": "rise with no saddle", "definition": "The energy of the path's end less that of the surface before the step. r²SCAN+rVV10 found no saddle on the way. The other methods didn't test for one.", "eV": {"r²SCAN+rVV10": 2.22, "CCSD(T) on a cluster": 2.36, "HSE06-D3(BJ)": 2.21, "rev-vdW-DF2": 1.75, "RPBE": 1.88, "ωB97M-V on a cluster": 2.29}, "agreement": "The slab's 3 methods with dispersion span 0.47 eV, or 21% of r²SCAN+rVV10's value.", "zero_point_term_to_add_eV": {"r²SCAN+rVV10": -0.1}}, {"quantity": "reaction energy", "definition": "The energy of the products apart less that of the surface before the step. It's negative where the step releases energy. The surface after was relaxed from this path's end, and may not be in its lowest form.", "eV": {"r²SCAN+rVV10": 0.91, "CCSD(T) on a cluster": 1.0, "HSE06-D3(BJ)": 0.96, "rev-vdW-DF2": 0.65, "RPBE": 0.61, "ωB97M-V on a cluster": 1.06}, "agreement": "The slab's 3 methods with dispersion agree on the sign, and span 0.31 eV, or 34% of r²SCAN+rVV10's value. RPBE, without dispersion, has the same sign as r²SCAN+rVV10.", "zero_point_term_to_add_eV": {"r²SCAN+rVV10": -0.14}}, {"quantity": "reaction energy before anything leaves", "definition": "The energy of the path's end less that of the surface before the step.", "eV": {"r²SCAN+rVV10": 2.22, "CCSD(T) on a cluster": 2.36, "HSE06-D3(BJ)": 2.21, "rev-vdW-DF2": 1.75, "RPBE": 1.88, "ωB97M-V on a cluster": 2.29}, "agreement": "The slab's 3 methods with dispersion agree on the sign, and span 0.47 eV, or 21% of r²SCAN+rVV10's value. RPBE, without dispersion, has the same sign as r²SCAN+rVV10.", "zero_point_term_to_add_eV": {"r²SCAN+rVV10": -0.1}}, {"quantity": "desorption energy of what leaves", "definition": "The energy of the products apart less that of the path's end. It includes the surface's relaxation afterwards, and no barrier to it was searched for.", "eV": {"r²SCAN+rVV10": -1.31, "CCSD(T) on a cluster": -1.37, "HSE06-D3(BJ)": -1.25, "rev-vdW-DF2": -1.1, "RPBE": -1.26, "ωB97M-V on a cluster": -1.23}, "agreement": "The slab's 3 methods with dispersion agree on the sign, and span 0.21 eV, or 16% of r²SCAN+rVV10's value. RPBE, without dispersion, has the same sign as r²SCAN+rVV10.", "zero_point_term_to_add_eV": {"r²SCAN+rVV10": -0.04}}], "states": {"about": "All of these are r²SCAN+rVV10's, unless a key names another method. An atom's number is its place in the cell, and a bonded neighbour is any atom within about 1.3 times the sum of the covalent radii, which at a saddle can be a mere contact. Energies count from the surface before the step, with any arriving gas far away. Stiff vibrations are the harmonic ones above 1300 cm⁻¹, of the atoms around the reacting bonds alone. Bader's charges are left out where their basins were doubtful, and on a slab with covalent bonds between like atoms, where their signs can mislead. Löwdin's are on another scale, and are too positive by the electrons that their orbitals miss, as their mean shows. A slab's gap and edges are those of the whole thin slab at its k-points, surface states and underside included, so they aren't the material's own. Those points omit Γ, so they can overstate even the slab's gap, and serve only to compare states. Where a molecule has no bound empty level, its LUMO is a state of its box. The dipole is the whole cell's, and is positive where its positive end is on top.", "in_order": [{"state": "the surface before the step", "is": "a minimum", "energy_eV": 0.0, "lengths_Å": {"H162–H159": 5.49, "Ge160–H162": 1.53, "Ge15–H159": 1.54}, "stiff_vibrations_per_cm": [2047, 2053, 2118, 2135, 2138], "bonded_neighbours_Å": {"Ge15": "H159 1.54, Ge31 2.45, Ge27 2.45, Ge16 2.50", "H159": "Ge15 1.54", "Ge160": "H162 1.53, H163 1.53, H161 1.53, Ge11 2.42", "H162": "Ge160 1.53"}, "loewdin_charges_e": {"Ge15": 0.09, "H159": -0.02, "Ge160": 0.28, "H162": -0.03, "mean of all atoms": 0.03}, "gap_eV": {"r²SCAN+rVV10": 1.78, "HSE06-D3(BJ)": 2.17}, "band_edges_from_the_vacuum_eV": {"r²SCAN+rVV10": {"highest_filled": -5.11, "lowest_empty": -3.33}, "HSE06-D3(BJ)": {"highest_filled": -5.29, "lowest_empty": -3.12}}, "dipole_e_Å": 0.2}, {"state": "the path's start", "is": "a minimum", "energy_eV": 0.0, "lengths_Å": {"H162–H159": 3.09, "Ge160–H162": 1.53, "Ge15–H159": 1.54}}, {"state": "the path's end", "is": "a minimum", "energy_eV": 2.22, "lengths_Å": {"H162–H159": 0.75, "Ge160–H162": 2.7, "Ge15–H159": 3.06}, "stiff_vibrations_per_cm": [2018, 2082, 2121, 4225], "bonded_neighbours_Å": {"Ge15": "Ge27 2.51, Ge31 2.52, Ge16 2.57", "H159": "H162 0.75", "Ge160": "H161 1.53, H163 1.53, Ge11 2.34", "H162": "H159 0.75"}, "loewdin_charges_e": {"Ge15": -0.16, "H159": 0.05, "Ge160": 0.44, "H162": 0.03, "mean of all atoms": 0.03}, "gap_eV": {"r²SCAN+rVV10": 0.62, "HSE06-D3(BJ)": 0.93}, "dipole_e_Å": 0.42}, {"state": "the surface after the step", "is": "a minimum", "stiff_vibrations_per_cm": [2037, 2045, 2070], "bonded_neighbours_Å": {"Ge15": "Ge27 2.44, Ge16 2.50, Ge160 2.52, Ge31 2.53", "Ge160": "H161 1.54, H163 1.54, Ge15 2.52, Ge11 2.52"}, "loewdin_charges_e": {"Ge15": -0.01, "Ge160": 0.23, "mean of all atoms": 0.03}, "gap_eV": {"r²SCAN+rVV10": 1.57, "HSE06-D3(BJ)": 1.96}, "band_edges_from_the_vacuum_eV": {"r²SCAN+rVV10": {"highest_filled": -5.1, "lowest_empty": -3.53}, "HSE06-D3(BJ)": {"highest_filled": -5.27, "lowest_empty": -3.31}}, "dipole_e_Å": 0.21, "other_bonds_since_the_reactants": "Ge15–Ge160 formed"}, {"state": "the leaving gas", "is": "a molecule of H₂", "lengths_Å": {"H162–H159": 0.74}, "stiff_vibrations_per_cm": [4436], "bonded_neighbours_Å": {"H159": "H162 0.74", "H162": "H159 0.74"}, "loewdin_charges_e": {"H159": 0.04, "H162": 0.04, "mean of all atoms": 0.04}, "homo_lumo_gap_eV": {"r²SCAN+rVV10": 10.91, "HSE06-D3(BJ)": 11.49}}]}, "structures": {"about": "Positions in Å of the reacting groups and the atoms that hold them, with the vacuum along +z. The slab is periodic in its plane, so two bonded atoms may be printed a cell apart. The minima and saddles are r²SCAN+rVV10's.", "the path's start": "Ge11 8.74 8.00 15.35; Ge15 8.75 12.00 15.33; Ge16 11.24 12.00 15.33; Ge27 8.12 9.99 14.07; Ge31 8.12 14.00 14.07; H159 8.21 12.00 16.77; Ge160 7.84 7.93 17.59; H161 8.62 6.93 18.44; H162 7.93 9.31 18.25; H163 6.38 7.50 17.53", "the path's end": "Ge11 8.80 8.01 15.11; Ge15 8.60 12.05 15.79; Ge16 11.14 12.03 15.39; Ge27 8.14 10.26 14.09; Ge31 8.14 13.89 14.13; H159 6.35 10.36 16.99; Ge160 7.87 8.10 17.26; H161 8.26 9.07 18.37; H162 5.81 9.84 17.07; H163 6.62 7.33 17.71"}, "notes_on_the_results": {"doubts": ["The products apart lie below the path's end, so the surface or the molecule has rearranged, and the desorption energy is no plain binding energy."]}, "run_times": ["relaxations with the learned potential PET-MAD and D3(BJ) (163 atoms): 67 s on 8 vCPUs (AMD EPYC).", "search for the step's paths with the learned potential PET-MAD and D3(BJ) (163 atoms): 4,957 s on 16 vCPUs (AMD EPYC).", "r²SCAN+rVV10 relaxation in our DFT code, with the learned potential PET-MAD choosing the steps, 2 runs (161 to 163 atoms): 154 to 348 s each on 16 vCPUs (AMD EPYC).", "r²SCAN+rVV10 single point in our DFT code, with a search for lower electronic states, 5 runs (161 to 163 atoms): 299 to 1,000 s each on 16 vCPUs (AMD EPYC, Intel Xeon).", "r²SCAN+rVV10 search for saddles and their ends in our DFT code, with the learned potential PET-MAD choosing the steps (163 atoms): 5,379 s on 16 vCPUs (AMD EPYC).", "r²SCAN+rVV10 relaxation of a molecule in our DFT code, with the learned potential PET-MAD choosing the steps (2 atoms): 39 s on 8 vCPUs (Intel Xeon).", "r²SCAN+rVV10 single point of a molecule in our DFT code, with a search for lower electronic states (2 atoms): 19 s on 8 vCPUs (AMD EPYC).", "rev-vdW-DF2 single point of a molecule in our DFT code, with a search for lower electronic states (2 atoms): 29 s on 8 vCPUs (Intel Xeon).", "RPBE single point of a molecule in our DFT code, with a search for lower electronic states (2 atoms): 18 s on 8 vCPUs (Intel Xeon).", "HSE06-D3(BJ) single point of a molecule in our DFT code, with a search for lower electronic states (2 atoms): 10 s on 8 vCPUs (AMD EPYC).", "rev-vdW-DF2 single point in our DFT code, with a search for lower electronic states (163 atoms): 199 s on 16 vCPUs (AMD EPYC).", "RPBE single point in our DFT code, with a search for lower electronic states (163 atoms): 146 s on 16 vCPUs (AMD EPYC).", "HSE06-D3(BJ) single point in our DFT code, with a search for lower electronic states (163 atoms): 35 s on one H200.", "rev-vdW-DF2 single points on 2 structures in our DFT code, with a search for lower electronic states (163 atoms): 270 s on 16 vCPUs (AMD EPYC).", "RPBE single points on 2 structures in our DFT code, with a search for lower electronic states (163 atoms): 350 s on 16 vCPUs (AMD EPYC).", "HSE06-D3(BJ) single points on 2 structures in our DFT code, with a search for lower electronic states (163 atoms): 77 s on one H200.", "r²SCAN+rVV10 force constants by finite differences in our DFT code, 3 runs (161 to 163 atoms): 1,384 to 4,017 s each on 16 vCPUs (AMD EPYC, Intel Xeon).", "r²SCAN+rVV10 force constants by finite differences in our DFT code (2 atoms): 23 s on 8 vCPUs (AMD EPYC).", "single points of a molecule or a capped cluster in HSE06-D3(BJ), ωB97M-V, r²SCAN+rVV10, in a triple-zeta basis, in our DFT code, 4 runs (2 to 20 atoms): 11 to 136 s each on 8 vCPUs (AMD EPYC, Intel Xeon).", "CCSD(T) of a molecule or a capped cluster in a triple-zeta basis, with MP2 in a quadruple-zeta one, in our DFT code, 3 runs (18 to 20 atoms): 45 to 61 s each on 32 vCPUs (AMD EPYC).", "CCSD(T) of a molecule or a capped cluster in a triple-zeta basis, with MP2 in a quadruple-zeta one, in our DFT code (2 atoms): 10 s on 8 vCPUs (Intel Xeon)."]}